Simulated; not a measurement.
{"material": "amorphous Ge₂₈Sb₁₃Te₅₃Se₆", "family": "selector and phase-change alloys", "design": {"base": "Te", "second": "Se", "second_percent": 6, "third": "Sb", "third_percent": 13, "fourth": "Ge", "fourth_percent": 28}, "nominal_atomic_percent": {"Ge": 28.0, "Sb": 13.0, "Se": 6.0, "Te": 53.0}, "method": "One cell of this glass, which learned potentials quenched from the melt and DFT then relaxed. One cell's values scatter about the glass's. The melts were cooled under a load, which was chosen to bring six trial glasses near their measured densities. So fast a quench leaves more disorder than a real glass has, and the composition may really crystallise or unmix. VASP then calculated the cells in r²SCAN+rVV10 at one k-point, without spin. A cell counts as relaxed if no force is over 0.15 eV/Å. A learned potential proposes how the ions follow a strain or a field, and directions in which it slides are pinned. That can leave one cell's modulus a fifth too high. The moduli are Voigt's averages, an upper bound. Neighbours are counted within 0.4 Å of the sum of their covalent radii but not across four-membered rings, and their means are over the atoms. The mean bond length averages each kind of bond's median. The formation energy is from the elements' crystals and molecules, whose runs had their own cutoff and k-meshes, with no correction. The electrons' responses are plain r²SCAN's. The spectrum is of independent electrons on a finer mesh, with the empty bands raised by HSE06's shift. Tauc's line is fitted where α is 100,000 to 400,000 per cm. The index is at 1550 nm, from that spectrum alone. The index leaves out the defects' absorption, below the Tauc gap or under 0.25 eV in r²SCAN. A nearly gapless cell's index can be a fifth from the others'.", "check_against_measurements": {"summary": "Against measurements on chalcogenide films and glasses, this method's mean error, and its root-mean-square error in a change, were: density 3% low and 4% (32 cases, and 1 with no value); Young's modulus 14% low and 20% (32 cases); index 7% high and 11% (18 cases); dielectric constant κ 4% high and 24% (8 cases, and 2 with no value); Tauc gap 22% low and 29% (27 cases). Over amorphous materials of all sorts, they were 1% high and 2% for 50 bond lengths, and 1% high and 13% for 53 coordination numbers. Between like materials the Tauc gap did no better than predicting no change. There were too few cases to judge dielectric constant κ. No formation energy or thermal conductivity was compared.", "properties": {"density": {"bar": "met", "least_change_taken_as_resolved": "10%"}, "Young's modulus": {"bar": "missed, with an error in a change of 20%, against a bar of 13% and 44% for predicting no change", "least_change_taken_as_resolved": "22%"}, "refractive index": {"bar": "missed, with an error in a change of 11%, against a bar of 3.5% and 22% for predicting no change", "least_change_taken_as_resolved": "13%"}, "mean bond length": {"bar": "missed, with an error in a change of 2.7% among films, against a bar of 2% and 22% for predicting no change", "least_change_taken_as_resolved": "4%"}, "mean coordination number": {"bar": "missed, with an error in a change of 13% (15% among films), against a bar of 10% and 69% for predicting no change", "least_change_taken_as_resolved": "17%"}}, "failed": {"Tauc gap, between like materials": "an error in a change of 29%, against a bar of 9% and 24% for predicting no change"}}, "atoms_in_the_cell": {"Ge": 29, "Sb": 14, "Se": 6, "Te": 55}, "density_g_per_cm3": 5.407, "youngs_modulus_gpa": 21.227, "mean_coordination": 2.788, "mean_bond_length_angstrom": 2.725, "formation_energy_ev_per_atom": 0.014, "bulk_modulus_gpa": 16.056, "shear_modulus_gpa": 8.294, "failures": [], "structure_from_the_learned_potential": {"cubic_cell_side_angstrom": 15.001, "positions_angstrom": {"Ge": [[9.342, 12.558, 1.866], [2.959, 2.692, 5.083], [6.476, 11.909, 14.639], [9.496, 11.23, 12.699], [11.326, 6.401, 14.273], [5.435, 1.247, 3.192], [14.178, 8.823, 6.27], [10.369, 5.414, 12.162], [3.322, 10.418, 5.424], [0.161, 5.67, 5.481], [14.411, 9.288, 13.457], [13.355, 7.66, 9.629], [1.417, 5.789, 10.651], [11.733, 2.29, 12.247], [1.793, 9.511, 1.878], [5.562, 13.463, 3.449], [4.659, 6.521, 11.812], [13.082, 0.558, 7.941], [10.199, 8.283, 6.849], [7.37, 5.859, 14.568], [1.895, 13.35, 13.61], [12.568, 9.926, 9.912], [14.239, 0.326, 11.425], [0.577, 1.935, 5.581], [2.802, 11.713, 1.167], [1.622, 10.141, 9.24], [11.411, 0.46, 4.232], [2.984, 4.721, 8.714], [5.01, 10.696, 9.034]], "Sb": [[8.223, 7.847, 3.068], [7.27, 3.134, 2.37], [3.817, 1.92, 11.624], [14.504, 13.248, 4.947], [12.804, 3.977, 2.673], [3.983, 5.878, 1.513], [8.929, 10.798, 5.528], [6.573, 7.246, 6.769], [9.264, 14.73, 13.077], [6.651, 2.633, 8.766], [5.093, 12.216, 12.332], [10.362, 2.231, 7.442], [14.013, 7.315, 1.817], [1.495, 0.275, 1.579]], "Se": [[2.668, 7.819, 11.162], [3.269, 12.18, 9.565], [8.189, 10.204, 14.412], [14.3, 3.62, 6.638], [3.308, 2.442, 2.69], [0.319, 7.722, 8.327]], "Te": [[2.899, 5.19, 6.03], [0.561, 4.615, 2.982], [0.862, 10.999, 6.642], [7.995, 6.52, 12.142], [14.02, 0.932, 3.628], [8.082, 12.904, 11.275], [8.89, 6.133, 5.282], [12.539, 13.752, 10.051], [6.661, 2.148, 11.543], [12.514, 4.14, 10.625], [8.205, 13.38, 4.216], [10.14, 2.678, 4.607], [6.071, 3.551, 14.863], [0.639, 14.735, 7.124], [1.33, 7.847, 14.861], [3.091, 7.84, 3.458], [10.398, 9.78, 3.338], [12.152, 8.798, 0.107], [14.484, 11.461, 10.738], [5.603, 7.715, 0.099], [7.498, 14.195, 0.451], [12.023, 6.418, 3.773], [3.867, 8.84, 7.591], [11.767, 6.362, 8.02], [10.489, 9.24, 11.352], [6.663, 12.201, 7.716], [11.302, 14.45, 1.855], [14.651, 2.366, 9.885], [13.357, 4.873, 14.963], [4.507, 12.901, 6.057], [10.49, 0.809, 10.462], [11.298, 12.823, 13.656], [13.359, 0.921, 13.755], [5.94, 5.359, 3.519], [11.599, 13.719, 6.145], [5.36, 11.01, 1.855], [3.72, 14.825, 14.802], [5.427, 5.494, 9.31], [1.54, 14.253, 11.18], [5.233, 1.637, 5.809], [9.791, 3.237, 13.595], [8.26, 0.393, 7.66], [6.098, 9.802, 11.227], [9.507, 5.807, 1.195], [8.204, 8.437, 8.686], [2.907, 4.462, 12.635], [14.481, 9.965, 3.005], [8.907, 4.33, 8.635], [14.922, 13.139, 0.246], [2.238, 13.423, 3.592], [6.512, 9.493, 4.893], [3.214, 2.069, 8.855], [13.967, 6.958, 12.107], [2.761, 10.902, 13.382], [12.093, 10.474, 7.445]]}}, "structure_relaxed_by_dft": {"cubic_cell_side_angstrom": 15.141, "positions_angstrom": {"Ge": [[9.472, 12.689, 1.805], [3.03, 2.601, 5.123], [6.574, 11.91, 14.776], [9.624, 11.376, 12.836], [11.46, 6.545, 14.503], [5.576, 1.215, 3.167], [14.229, 8.942, 6.53], [10.39, 5.343, 12.557], [3.223, 10.496, 5.475], [0.23, 5.69, 5.591], [14.619, 9.372, 13.644], [13.565, 7.865, 9.816], [1.343, 5.435, 10.729], [11.765, 2.364, 12.409], [1.897, 9.588, 1.869], [5.614, 13.478, 3.177], [4.576, 5.673, 12.114], [13.206, 0.674, 8.122], [10.374, 8.489, 6.972], [7.436, 5.87, 14.637], [1.873, 13.487, 13.701], [12.743, 10.142, 10.131], [14.323, 0.477, 11.558], [0.582, 1.925, 5.656], [2.867, 11.829, 1.144], [1.719, 10.475, 9.35], [11.476, 0.507, 4.343], [2.991, 4.387, 8.873], [5.069, 11.013, 9.019]], "Sb": [[8.245, 8.007, 2.984], [7.307, 3.255, 2.37], [4.122, 1.429, 11.591], [14.516, 13.404, 5.057], [12.963, 4.101, 2.733], [4.041, 5.947, 1.513], [8.962, 10.974, 5.538], [6.762, 7.336, 6.786], [9.231, 14.961, 13.096], [6.718, 2.733, 8.759], [5.207, 12.387, 12.493], [10.471, 2.455, 7.504], [14.222, 7.424, 1.888], [1.499, 0.293, 1.596]], "Se": [[2.834, 7.246, 11.388], [3.328, 12.506, 9.535], [8.34, 10.28, 14.536], [14.412, 3.627, 6.659], [3.42, 2.472, 2.75], [0.388, 7.899, 8.5]], "Te": [[2.919, 5.058, 6.174], [0.603, 4.675, 3.053], [0.818, 11.147, 6.795], [8.102, 6.51, 12.187], [14.166, 0.927, 3.72], [8.125, 12.971, 11.376], [9.024, 6.324, 5.242], [12.692, 13.939, 10.178], [6.857, 2.255, 11.603], [12.227, 4.398, 10.869], [8.191, 13.449, 4.132], [10.201, 2.761, 4.647], [6.071, 3.593, 15.023], [0.56, 14.881, 7.234], [1.411, 7.917, 14.979], [3.245, 7.939, 3.478], [10.401, 9.953, 3.294], [12.379, 8.927, 0.172], [14.691, 11.759, 10.841], [5.661, 7.716, 15.12], [7.482, 14.245, 0.438], [12.183, 6.571, 3.786], [3.976, 9.044, 7.693], [11.97, 6.586, 8.175], [10.7, 9.374, 11.597], [6.664, 12.497, 7.58], [11.399, 14.675, 1.953], [14.598, 2.43, 9.905], [13.478, 4.961, 0.006], [4.489, 13.043, 5.823], [10.541, 0.895, 10.602], [11.318, 13.095, 13.765], [13.458, 1.059, 13.91], [6.002, 5.506, 3.528], [11.697, 13.838, 6.218], [5.373, 10.855, 1.708], [3.67, 14.995, 14.886], [5.395, 5.397, 9.429], [1.471, 14.482, 11.316], [5.366, 1.65, 5.819], [9.914, 3.176, 14.008], [8.497, 0.488, 7.659], [6.099, 10.02, 11.217], [9.568, 5.873, 1.202], [8.315, 8.62, 8.739], [2.621, 3.669, 12.543], [14.772, 9.987, 3.131], [8.838, 4.584, 8.462], [15.055, 13.354, 0.226], [2.153, 13.519, 3.611], [6.568, 9.56, 4.949], [3.446, 1.747, 8.841], [14.06, 7.043, 12.269], [2.8, 11.048, 13.453], [12.116, 10.667, 7.674]]}}, "run_times": ["melt and quench on a learned NEP in LAMMPS, and an anneal on PET-MAD-S 1.6, 6 runs (96 to 104 atoms): 714 to 967 s each on 4 vCPUs (Intel Xeon).", "r²SCAN+rVV10 relaxation in VASP, 5 runs (96 to 104 atoms): 470 to 1,080 s each on 16 vCPUs (AMD EPYC, Intel Xeon).", "r²SCAN response to a field in VASP, with no result, 2 runs: 61 to 4,702 s each on 16 vCPUs (Intel Xeon).", "r²SCAN+rVV10 elastic constants in VASP, 5 runs (96 to 104 atoms): 751 to 1,407 s each on 16 vCPUs (Intel Xeon).", "HSE06 levels in VASP, 3 runs (96 to 104 atoms): 203 to 244 s each on 16 vCPUs (AMD EPYC, Intel Xeon).", "r²SCAN optical spectrum in VASP, 3 runs (96 to 104 atoms): 521 to 860 s each on 16 vCPUs (AMD EPYC, Intel Xeon).", "r²SCAN response to a field in VASP (96 atoms): 3,188 s on 16 vCPUs (AMD EPYC).", "r²SCAN+rVV10 force constants in VASP (96 atoms): 659 s on 16 vCPUs (AMD EPYC)."]}